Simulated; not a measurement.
{"formula": "BaScTe3", "space_group": "C2/m", "property": "Bader charges", "method": {"name": "r²SCAN+rVV10, with Bader's analysis of the density", "program": "our DFT code", "known_error": "In our tests on over 100 crystals, our DFT code's and VASP's mean charges of an element differed by 0.01 e in the median, and by about 0.3 e at most, in perchlorates, where our DFT code's match a calculation with all the electrons."}, "notes": ["Sites are numbered by element in the order of the structure's list, and are given only where an element's atoms differ by 0.05 e or more.", "A Bader charge is not an oxidation state: in a salt it's usually smaller, and in an alloy it also counts how the atoms share the space.", "Our own script averages the atoms' charges, and gives any maximum of the density on a bond between two like atoms of a non-metal or metalloid to those atoms.", "The values leave out spin–orbit coupling.", "The remaining notes are on the crystal's structure and ground state.", "Without spin–orbit coupling, a narrow gap in r²SCAN+rVV10 of a compound of Sb, Te, Hg or Tl can be too wide as well as too narrow."], "values": {"mean_charges_e": {"Ba": 1.42, "Sc": 1.68, "Te": -1.03}, "charges_of_unlike_sites_e": {"Te1": -1.23, "Te2": -1.15, "Te3": -0.72}, "mean_basin_volumes_Å3": {"Ba": 30.9, "Sc": 12.3, "Te": 46.0}}, "structure": {"cell": {"a": 14.645, "b": 6.068, "c": 8.495, "beta": 106.07}, "sites": [["Ba", "4i", 0.1111, 0, 0.3436], ["Sc", "4i", 0.3444, 0, 0.0954], ["Te", "4i", 0.1479, 0, 0.9289], ["Te", "4i", 0.3512, 0, 0.4251], ["Te", "4i", 0.448, 0, 0.832]], "relaxed_in": "r²SCAN+rVV10", "starting_structure": "a calculated one from the Alexandria database"}, "ground_state": {"method": "r²SCAN+rVV10", "program": "our DFT code", "energy_above_hull_meV_per_atom": 137, "magnetic_order": "none"}, "run_times": {"this_property": ["Our DFT code, r²SCAN+rVV10 single point with Bader charges (10 atoms, 120 k-points): 14 s on 16 vCPUs (AMD EPYC)."]}}